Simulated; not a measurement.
{"formula": "La3Al4Si4", "space_group": "Immm", "property": "optical response and colour of a metal", "method": {"name": "r²SCAN", "program": "dft", "known_error": "In our tests on 21 metals, its reflectance near 633 nm missed the measured one by 4 percentage points in the median, but by 19 to 28 in copper, TiN and AuAl₂, and in an earlier test by 38 in VN."}, "notes": ["The spectrum is that of independent particles, without local fields or spin–orbit coupling. The free electrons' damping isn't calculated, but taken as 0.1 eV. The transitions between bands are smeared by 0.1 eV, and their lifetimes, which would smooth peaks and dips, are left out.", "A reflectance is a flat surface's at normal incidence, and the colour is that of its mirror reflection in daylight. They and ε are means over polarisations. The film is free-standing and has that mean ε, and the sunlight is AM1.5G. The sphere is far smaller than the wavelength, and a value for a range is a mean over photon energy. The dip is the lowest clear local minimum from 390 to 750 nm, and its place is only rough.", "r²SCAN misplaces the f levels of La, so the transitions from or to them are unreliable.", "The lowest plasmon is taken as the first energy at which ε₁ rises through zero with an ε₂ under 2, or under 5 if that zero is sharp. The strongest peak of energy loss can lie far higher. Over 8 eV ε₁ often grazes zero, so the plasmon can be many eV wide, and another zero could have counted. Its energy hasn't been tested against measurement."], "values": {"unscreened_plasma_energy_of_free_electrons_eV": 3.5, "least_unscreened_plasma_energy_over_polarisations_eV": 3.41, "polarisation_of_plasmon_and_onset": "none, as they are those of the mean ε", "lowest_plasmon_eV": 14.16, "interband_onset_eV": null, "reflectance_percent": {"450 nm": 49, "550 nm": 51, "633 nm": 57, "650 nm": 59}, "permittivity_at_633_nm": {"ε1": -5.3, "ε2": 15}, "dip_in_reflectance": {"wavelength_nm": 420, "reflectance_percent": 47}, "interband_ε2": {"0.5 eV": 104, "0.75 eV": 54, "1 eV": 42, "1.25 eV": 38, "1.5 eV": 25, "2 eV": 15, "3 eV": 14, "5 eV": 7.8}, "plasmonic_quality_−ε1/ε2_at_633_nm": 0.36, "colour_CIELAB": {"L*": 77, "a*": 3, "b*": 3, "C*": 4}, "sunlight_absorbed_by_an_opaque_piece_percent": 38, "daylight_through_a_10_nm_film_percent": 29, "width_of_hyperbolic_range_eV": 0.0, "absorption_of_a_small_sphere_in_water_um2_per_um3": {"400 to 700 nm": 17, "700 to 1350 nm": 4.6}, "mean_interband_ε2_from_800_to_2500_nm": 48}, "structure": {"cell": {"a": 4.203, "b": 4.38, "c": 25.55}, "sites": [["La", "2a", 0, 0, 0], ["La", "4j", 0.5, 0, 0.143], ["Al", "4i", 0, 0, 0.2492], ["Al", "4j", 0.5, 0, 0.4045], ["Si", "4i", 0, 0, 0.453], ["Si", "4j", 0.5, 0, 0.306]], "relaxed_in": "r²SCAN", "starting_structure": "a calculated one from the Alexandria database"}, "ground_state": {"method": "r²SCAN", "program": "dft", "energy_above_hull_meV_per_atom": 68, "magnetic_order": "none"}, "notes_on_the_results": {"notes": ["The free electrons' plasma energy is 3.50 eV (3.5 along a, 3.6 along b and 3.4 along c). The mean ε₁ first rises through zero at 2.88 eV, but with an ε₂ of 13 that is too damped to count as a plasmon. The lowest zero that is sharp, or has little loss, is the plasmon at 14.16 eV.", "The mean ε₂ of the transitions between bands is already over 1 at 0.3 eV, the lowest energy that is looked at, so no onset is given. A clear window, in which it stays under 1 just above the plasmon, is looked for only where the plasmon lies under 5 eV.", "At 633 nm, by axis, ε is −1.7 + 15i along a, −4.8 + 12i along b and −9.6 + 17i along c. Depending on the polarisation, it reflects 51% along a, 55% along b and 64% along c, a contrast of 13 points.", "The absorption of a small sphere of it in water has no strong, clear peak between 0.5 and 5 eV, but rises to 66 μm² per μm³ by 5 eV. The sphere's plasmon needs ε₁ near −3.5 and a small ε₂.", "From 2.34 eV to 3.64 eV, ε₁ is negative for one polarisation and positive for another. But to count as hyperbolic it has to be larger in size than ε₂ in both, and no such range is 0.05 eV wide. Within that stretch it comes nearest at 2.94 eV, where ε is 1.1 + 16i along a, 3.1 + 12i along b and −3.2 + 12i along c.", "The remaining notes are on the crystal's structure and ground state.", "The crystal's relaxation began in space group C2/m with 11 atoms in the primitive cell, and ended within 0.03 Å of the higher symmetry of space group Immm."]}, "run_times": {"this_property": ["r²SCAN single point with independent-particle optics (11 atoms, 240 k-points, 136 bands, k·p interpolation between the k-points): 57 s on 16 vCPUs (AMD EPYC)."]}}